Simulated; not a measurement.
{"formula": "Na3Co(CO3)(PO4)", "space_group": "P2_1", "property": "effective masses", "method": {"name": "r²SCAN+U without spin–orbit coupling or phonons, as the bare bands' conductivity masses, averaged over each edge's carriers at 300 K", "program": "The DFT code and BoltzTraP2 26.3.1"}, "notes": ["A carrier's mass is the harmonic mean over directions.", "The distance to the next band is the least at one k-point, among the states within 0.1 eV of the edge.", "The masses are averaged over magnetic domains.", "The moments are held in their order, which a real crystal may have lost at 300 K. Another order, even of nearly the same energy, can halve or double a heavy mass.", "Values are capped at 50 mₑ. A heavier mass is only rough, and the interpolation's noise can make it far too light.", "These masses can depend strongly on the U, and with the same U two codes differed by a quarter in one of our tests. Real carriers in such a crystal may hop as small polarons, which are left out.", "The remaining notes are on the crystal's structure and ground state.", "In our tests on oxides, the gap in r²SCAN with a U missed measured ones by 0.5 eV on average, and was about as often too wide as too narrow.", "r²SCAN+U can choose the wrong magnetic order, or give one to a crystal that really has none.", "With a U, an order of the d orbitals can distort a crystal far more than it really does."], "caution": "Some of these results are doubtful; see the notes after them.", "structure": {"cell": {"a": 5.103, "b": 6.612, "c": 8.879, "beta": 90.35}, "sites": [["Na", "2a", 0.2327, 0, 0.0814], ["Na", "2a", 0.2494, 0.2514, 0.7364], ["Na", "2a", 0.2487, 0.7469, 0.7364], ["Co", "2a", 0.2176, 0.5035, 0.3561], ["C", "2a", 0.2723, 0.4997, 0.0624], ["P", "2a", 0.2969, 0.9994, 0.4135], ["O", "2a", 0.0483, 0.5031, 0.1293], ["O", "2a", 0.1613, 0.9973, 0.5671], ["O", "2a", 0.2198, 0.1859, 0.3187], ["O", "2a", 0.2226, 0.8132, 0.3166], ["O", "2a", 0.2834, 0.4991, 0.9181], ["O", "2a", 0.4024, 0.4984, 0.5598], ["O", "2a", 0.4828, 0.4965, 0.1431]], "relaxed_in": "r²SCAN+U (U = 2.3 eV on Co)", "starting_structure": "a calculated one from the Materials Project"}, "values": {"electron_mass_mₑ": "over 50", "electron_masses_by_direction_mₑ": {"along b": "over 50", "at 23° from a": "over 50", "at 7° from [101]": "over 50"}, "electron_density_of_states_mass_mₑ": 34, "effective_density_of_conduction_states_at_300_K_per_cm3": 4.9e+21, "distance_to_the_next_conduction_band_of_its_spin_eV": 0.0, "hole_mass_mₑ": "over 50", "hole_masses_by_direction_mₑ": {"along b": "over 50", "at 3° from the normal to the bc plane": "over 50", "at 3° from c": "over 50"}, "hole_density_of_states_mass_mₑ": 17, "effective_density_of_valence_states_at_300_K_per_cm3": 1.7e+21, "distance_to_the_next_valence_band_of_its_spin_eV": 0.09}, "ground_state": {"method": "r²SCAN+U", "program": "dft", "energy_above_hull_meV_per_atom": 0, "magnetic_order": "antiferromagnetic"}, "notes_on_the_results": {"notes": ["Electrons: 1400 mₑ along b, 2100 at 23° from a and 3900 at 7° from [101], with a harmonic mean of 2100. Their density-of-states mass, with all bands and valleys, is 33.5 mₑ. At the edge's own wavevector, the next band of its spin lies 0.02 eV higher. Among the states within 0.1 eV of the edge, that vertical distance falls to zero.", "Holes: 63 mₑ along b, 100 at 3° from the normal to the bc plane and 720 at 3° from c, with a harmonic mean of 110. Their density-of-states mass, with all bands and valleys, is 16.8 mₑ. At the edge's own wavevector, the next band of its spin lies 0.16 eV lower. Among the states within 0.1 eV of the edge, that vertical distance falls to about 0.09 eV.", "The magnetic cell is twice as large as the crystal's primitive cell. That folds the bands, so the next band can be the same one, brought from another wavevector.", "The remaining notes are on the crystal's structure and ground state.", "The crystal's structure is within 0.1 Å of space group P2_1/m.", "The crystal's relaxation began in space group P2_1/m with 26 atoms in the primitive cell, and didn't keep that symmetry."], "on_the_method": {"known_error": "We have no test on magnets or on bands as narrow as its electrons' and holes', whose masses depend strongly on the functional and the U, and whose real carriers often hop as small polarons."}}, "run_times": {"this_property": ["r²SCAN+U single point with band energies, 6 runs (52 atoms, 72 k-points, spin-polarised): from 3.7 min (bands at 40 k-points) to 6.7 min (bands at 160 k-points) on 16 vCPUs (AMD EPYC), summing to 33 min.", "BoltzTraP2, band interpolation and Boltzmann transport (52 atoms, 16 bands, 50 irreducible k-points): 4 s on 4 vCPUs (Intel Xeon).", "Together these used 8.8 vCPU-hours."]}}